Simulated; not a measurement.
{"formula": "SrMg2N2", "space_group": "P-3m1", "property": "point defect", "of": {"defect": "N vacancy"}, "method": {"name": "HSE06 supercell at one k-point, with the atoms held where r²SCAN left them after a search in PBEsol, and corrected for its size", "program": "VASP 6.6.1, with our DFT code for the band gap and the permittivities, and pydefect 0.10.1 for the correction", "known_error": "Seven anion vacancies' levels were 0.5 eV from measured ones on average."}, "notes": ["Charges from +3 to +1 were calculated, in a supercell of 60 atoms whose images lie 9.6 Å apart. There, at one mean-value k-point, away from Γ, VASP relaxed six defect structures with PBEsol, and then, with r²SCAN, the best at each charge that the defect held. A relaxation stops, often at its first step in the second functional, once it is predicted to gain under 4 meV more in the first or 8 meV in the second, and that gain is counted. One that runs out of steps may have up to 50 meV left. The size correction (after Kumagai and Oba) uses a static permittivity of 14.4 to 19.1 by axis.", "The remaining notes are on the crystal's structure and ground state.", "The gap in r²SCAN is typically 20 to 30% too narrow, by our tests."], "caution": "Some of these results are doubtful; see the notes after them.", "values": {"host_band_gap_eV": 2.91, "stable_charges": [3, 2, 1, 0], "further_charges_may_be_stable": true, "transition_levels": [{"charges": "+3/+2", "above_valence_band_eV": 0.18, "below_conduction_band_eV": 2.73}, {"charges": "+2/+1", "above_valence_band_eV": 0.97, "below_conduction_band_eV": 1.94}, {"charges": "+1/0", "above_valence_band_eV": 2.9, "below_conduction_band_eV": 0.01, "kind": "shallow donor"}]}, "structure": {"cell": {"a": 3.612, "c": 6.346}, "sites": [["Sr", "1a", 0, 0, 0], ["Mg", "2d", "1/3", "2/3", 0.3694], ["N", "2d", "1/3", "2/3", 0.7195]], "relaxed_in": "r²SCAN", "starting_structure": "a calculated one from the Materials Project"}, "ground_state": {"method": "r²SCAN", "program": "our DFT code", "energy_above_hull_meV_per_atom": 0, "magnetic_order": "none"}, "notes_on_the_results": {"notes": ["VASP then ran HSE06 on three of the defect's structures and on the perfect cell, with the atoms held. Those are the states that were stable in r²SCAN or might become so, and the hybrid hasn't tested any other charge. The valence-band top is the perfect cell's highest level, moved by r²SCAN's step from its k-point to the true top, and the gap of 2.9 eV is HSE06's by our DFT code.", "As the Fermi level rises through the gap, the defect's charge goes from +3 to +2, then +1, then 0. (+3/+2) lies 0.18 eV above the valence-band top and 2.73 eV below the conduction-band bottom. (+2/+1) lies 0.97 eV above the valence-band top and 1.94 eV below the conduction-band bottom. (+1/0) is shallow: no supercell had that charge, and a hydrogen-like model with a calculated band mass of 0.24 free-electron masses binds it by roughly 0.013 eV. No negative state was found to be stable in the gap.", "Counting from the valence-band top, the study from r²SCAN's energies, in the same gap, has (+3/+2) at 0.26 eV; (+2/+1) at 1.11 eV; (+1/0) shallow, about 0.013 eV from the conduction-band bottom by a hydrogen-like model.", "At a charge of +3, its 4 nearest Mg (at first 2.16 to 2.22 Å away) move by 0.1 to 0.4 Å outwards. At a charge of +2, with one unpaired electron, its 4 nearest Mg (at first 2.16 to 2.22 Å away) move about 0.25 Å outwards. At a charge of +1, its 4 nearest Mg (at first 2.16 to 2.22 Å away) move about 0.1 Å outwards.", "No run was made at a charge of 0, so a deeper state there isn't ruled out. No run was made at a negative charge, since the search stops where PBEsol shows no level of the defect's own for more electrons, so such a state isn't ruled out. That near the valence-band top, and at so high a charge, (+3/+2) may not lie in the gap at all, given the error of the correction for the cell's size. No search was made for a distortion that traps its electron on the host's atoms, and one so light is taken to stay free.", "A shallow level's depth isn't the hybrid's own, since the model takes its mass and permittivity from the study in r²SCAN. HSE06 often makes so wide a gap too narrow, by a few tenths of an eV or, in the widest, by over 2 eV, so levels may lie further from one edge or both than is given, and one just inside the true gap may be missed."]}, "run_times": {"this_property": ["Our DFT code, r²SCAN single point (5 atoms, 196 k-points): 7 s on 4 vCPUs (Intel Xeon).", "Our DFT code, HSE06 single point with band energies (5 atoms, 196 k-points, bands at 3 k-points): 18 s on 16 vCPUs (AMD EPYC).", "Our DFT code, r²SCAN single point with band energies (5 atoms, 288 k-points, bands at 4 k-points): 7 s on 4 vCPUs (Intel Xeon).", "Our DFT code, r²SCAN DFPT Γ-point phonons, permittivity and Born charges with their ground state (5 atoms, 243 k-points, further k-points of its own for the field's response): 26 s on 4 vCPUs (AMD EPYC).", "pydefect, finite-size charge corrections, 12 runs: 2 to 3 s each on 4 vCPUs, summing to 32 s.", "Its runs, timed or not, include those on the perfect crystal, and the semilocal search for the defect's structures."]}}